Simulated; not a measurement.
{"material": "amorphous Al oxynitride with 50% N", "nominal_atomic_percent": {"Al": 45.45, "N": 27.27, "O": 27.27}, "how_its_cells_were_made": "The learned potential PET-MAD-S 1.6 cooled 6 melts of about 99 atoms (starting temperature 3400 to 3700 K) at 74 to 82 K/ps, with its pressure corrected to DFT's, to 45% of their starting temperature, and then to 300 K in a few ps. VASP, in r²SCAN+rVV10 without spin, then relaxed each glass's atoms and volume at 0 K. Springs kept the hot anions from pairing. So fast a quench leaves more disorder than a real glass has, and the composition may really crystallise or unmix.", "cell": "Number 1 of 6. One cell's values scatter about the glass's.", "atoms_in_the_cell": {"Al": 45, "N": 27, "O": 27}, "structure": {"method": "A learned potential's quench, last relaxed in r²SCAN+rVV10 by our DFT code.", "cubic_cell_side_angstrom": 10.31, "positions_angstrom": {"Al": [[2.92, 1.61, 0.25], [0.6, 5.75, 1.07], [5.39, 9.09, 0.86], [8.77, 9.86, 3.68], [1.87, 0.79, 7.86], [6.03, 1.19, 4.31], [0.75, 8.53, 10.16], [9.09, 7.45, 8.18], [5.27, 3.85, 9.31], [8.73, 7.48, 1.77], [3.01, 4.43, 0.06], [3.47, 7.21, 0.99], [1.35, 0.2, 4.83], [0.42, 2.64, 5.98], [6.22, 6.78, 9.26], [7.8, 4.31, 0.83], [4.85, 4.14, 2.03], [9.46, 0.02, 6.79], [1.25, 8.11, 2.91], [4.14, 7.68, 3.74], [4.71, 4.87, 4.95], [9.66, 4.42, 3.58], [8.05, 9.72, 0.87], [1.33, 8.52, 7.68], [6.75, 9.57, 8.5], [6.83, 5.73, 3.76], [7.84, 2.0, 8.58], [7.02, 6.17, 6.5], [3.26, 0.43, 2.52], [2.81, 3.8, 7.3], [2.12, 6.54, 5.64], [8.11, 4.48, 8.51], [3.88, 6.13, 7.54], [3.73, 9.06, 6.56], [9.97, 4.98, 6.49], [9.17, 7.19, 4.74], [6.32, 8.93, 5.61], [5.1, 1.41, 7.16], [5.6, 1.51, 0.34], [7.46, 3.21, 5.52], [2.66, 5.24, 3.11], [0.48, 3.29, 9.04], [3.39, 2.32, 4.78], [0.81, 3.2, 1.71], [8.02, 2.07, 2.3]], "N": [[6.59, 10.29, 10.21], [0.94, 4.75, 2.77], [8.64, 5.8, 7.42], [3.3, 5.13, 6.06], [8.67, 0.46, 2.17], [6.51, 4.78, 5.36], [9.7, 8.21, 3.31], [7.47, 7.53, 5.38], [9.4, 3.66, 5.22], [3.73, 4.71, 8.71], [4.32, 3.06, 0.47], [8.96, 3.19, 9.57], [1.56, 9.73, 9.08], [3.6, 5.47, 1.47], [4.29, 1.0, 3.88], [2.79, 7.51, 7.13], [5.39, 9.83, 7.2], [0.93, 3.92, 7.31], [4.15, 0.35, 0.85], [2.44, 7.0, 3.89], [6.71, 4.97, 9.66], [3.88, 3.85, 3.67], [2.08, 9.91, 6.37], [1.57, 7.45, 1.15], [1.18, 4.23, 0.17], [3.46, 2.15, 6.77], [7.49, 7.97, 8.8]], "O": [[5.88, 2.16, 8.75], [8.59, 5.84, 3.62], [0.4, 7.29, 8.88], [4.65, 8.59, 5.1], [1.94, 1.81, 1.73], [9.44, 8.67, 0.55], [1.89, 9.78, 3.27], [7.1, 10.06, 4.48], [6.57, 4.82, 2.2], [0.3, 6.36, 5.56], [5.15, 6.29, 3.84], [8.06, 0.41, 7.81], [6.15, 1.95, 5.9], [4.84, 7.63, 10.14], [7.22, 2.43, 3.81], [9.85, 8.65, 7.02], [1.57, 2.0, 4.75], [7.11, 8.29, 1.65], [6.91, 2.57, 1.02], [4.25, 8.39, 2.15], [9.24, 3.36, 2.13], [9.09, 5.89, 1.0], [7.79, 3.21, 7.3], [5.6, 6.49, 7.55], [9.82, 0.19, 5.02], [0.19, 1.38, 7.24], [1.96, 2.11, 9.15]]}}, "density": {"method": "The volume that VASP's r²SCAN+rVV10 gave after the learned potential's quench.", "known_error": "It was 4% from the measured density (root mean square) in 45 oxide glasses and dense films.", "g_per_cm3": 3.07}, "thermal_conductivity": {"method": "Calculated by the harmonic theory of Allen and Feldman, in r²SCAN+rVV10 without spin, by our plane-wave PAW DFT code. That relaxed the cell's atoms again at its volume, to 0.003 eV/Å, and found its force constants by perturbation theory, at 500 eV and Γ. They were interpolated to 4×4×4 wavevectors, with the long-ranged forces of the Born charges. A mode's diffusivity sums its couplings to the others by the heat flux, and we gave that sum's delta function a Gaussian's standard deviation of 1.7 meV, which is four spacings of the lower half of the modes. The modes have Bose–Einstein statistics, and the structure is frozen at every temperature. Anharmonicity, the long free paths of sound waves, any electrons' heat and a film's interfaces are left out.", "known_error": "It usually reads low, and it failed its check on films. For about 55 bulk oxide glasses at room temperature, it gave a median 0.8 of the measured value, and 0.65 to 1.1 for eight in ten. About a quarter of those were measured as diffusivities, which we multiplied by our own heat capacities. For 19 oxide and nitride films the median was 0.8 too, but that range was 0.5 to 1.6, and it predicted the changes between one laboratory's films no better than assuming none. In–Zn and In–Ga–Zn oxides read 0.45 to 0.75, and no oxide of Hf or Zr could be checked. Other temperatures are nearly unchecked, and the cold values can be much lower still, as Si₃N₄'s was at 100 K.", "cautions": ["Some of these results are doubtful; see the notes after them."], "at_300_k_w_per_m_k": 1.58, "along_x_y_and_z_at_300_k_w_per_m_k": [1.72, 1.56, 1.45], "by_temperature_w_per_m_k": {"100 K": 0.578, "150 K": 0.944, "200 K": 1.22, "250 K": 1.43, "300 K": 1.58, "400 K": 1.77, "500 K": 1.87, "600 K": 1.94}, "notes_on_the_results": {"cautions": ["In this cell, halving or doubling the Gaussian changes the value at 100 K by 11%."]}}, "dielectric_response": {"method": "Perturbation theory in r²SCAN+rVV10 by our DFT code, on a shifted 2×2×2 mesh, with the ions' part from the harmonic modes at Γ. One soft mode can dominate that part in a cell.", "known_error": "These weren't themselves checked against measurements. In 356 oxide cells both constants were a median 2% above those of a method in VASP, whose static constant erred by about 25% against measured oxides. That one was 1.6 to 1.8 times too high for five of nine films with much La or Zr, and only 0.4 to 0.6 of the four highest measured constants, those of Nb₂O₅, SrTa₂O₆, LaLuO₃ and a bismuth borate.", "electronic_dielectric_constant": 3.6, "static_dielectric_constant": 10.7, "mean_born_charges_e": {"Al": 2.64, "N": -2.33, "O": -2.07}}, "run_times": ["r²SCAN+rVV10 relaxation, perturbation theory with a field and Allen–Feldman sums in our DFT code (99 atoms): 358 s on 16 vCPUs (AMD EPYC)."]}